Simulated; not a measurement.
{"formula": "SrZrF6", "space_group": "Cmme", "property": "point defect", "of": {"defect": "interstitial Sr"}, "method": {"name": "DD-RSH-CAM supercell at one k-point, with the atoms held where r²SCAN left them after a search in PBEsol, and corrected for its size, with a higher spin's energy counted from its closed shell's by a second code", "program": "VASP 6.6.1, with our DFT code for the band gap and the permittivities, our DFT code for the energy of a higher spin against its closed shell, and pydefect 0.10.1 for the correction", "known_error": "This sort of defect wasn't checked systematically, but donors' levels deeper than 0.1 eV were 0.4 eV from measured ones on average, and anion vacancies' 0.2 eV. None of those checks against measurement had a state whose energy was counted from its closed shell's by a second code, as one is here."}, "notes": ["Charges from +2 to 0 were calculated, in a supercell of 96 atoms whose images lie 10.7 Å apart. There, at one mean-value k-point, away from Γ, VASP relaxed seven defect structures with PBEsol, and then, with r²SCAN, the best at each charge that the defect held. A relaxation stops, often at its first step in the second functional, once it is predicted to gain under 4 meV more in the first or 8 meV in the second, and that gain is counted. One that runs out of steps may have up to 50 meV left. The size correction (after Kumagai and Oba) uses a static permittivity of 8.4 to 14.4 by axis.", "VASP then ran DD-RSH-CAM on three of the defect's structures and on the perfect cell, with the atoms held. Those are the states that were stable in r²SCAN or might become so, and the hybrid hasn't tested any other charge. The valence-band top is the perfect cell's highest level, moved by r²SCAN's step from its k-point to the true top, and the gap of 12.6 eV is DD-RSH-CAM's by our DFT code. DD-RSH-CAM's share of exact exchange falls from 100% at short range to 42% at long range, which is the inverse of the crystal's electronic permittivity, and is half way between at 0.3 Å. Where a band edge is made of d levels whose shell isn't full, DD-RSH-CAM's gap can be far too wide: by 1 to 3 eV in the monoxides from MnO to NiO (Liu et al., 2020, J. Phys.: Condens. Matter 32, 015502). In our tests it is 0.7 eV too wide in TiO₂, whose shell is empty, and in LiCoO₂, whose cobalt has no moment, it is 6.5 eV where HSE06 gives 4.2.", "The remaining notes are on the crystal's structure and ground state.", "The gap of a halide in r²SCAN is typically 25 to 35% too narrow, by our tests."], "caution": "Some of these results are doubtful; see the notes after them.", "values": {"host_band_gap_eV": 12.58, "stable_charges": [2, 1, 0], "further_charges_may_be_stable": true, "transition_levels": [{"charges": "+2/+1", "above_valence_band_eV": 9.44, "below_conduction_band_eV": 3.14}, {"charges": "+1/0", "above_valence_band_eV": 10.37, "below_conduction_band_eV": 2.21}]}, "structure": {"cell": {"a": 7.55, "b": 10.946, "c": 5.332}, "sites": [["Sr", "4g", 0, 0.25, 0.4531], ["Zr", "4a", 0.25, 0, 0], ["F", "8m", 0, 0.0764, 0.1543], ["F", "16o", 0.1888, 0.1281, 0.7385]], "relaxed_in": "r²SCAN", "starting_structure": "a calculated one from the Materials Project"}, "ground_state": {"method": "r²SCAN", "program": "our DFT code", "energy_above_hull_meV_per_atom": 0, "magnetic_order": "none"}, "notes_on_the_results": {"notes": ["As the Fermi level rises through the gap, the defect's charge goes from +2 to +1, then 0. (+2/+1) lies 9.44 eV above the valence-band top and 3.14 eV below the conduction-band bottom. (+1/0) lies 10.37 eV above the valence-band top and 2.21 eV below the conduction-band bottom. No negative state was found to be stable in the gap.", "Counting from the valence-band top, the study from r²SCAN's energies, in HSE06's gap of 8.7 eV, has (+2/+1) at 6.90 eV; (+1/0) at 7.77 eV. That puts (+2/+1) 1.82 eV and (+1/0) 0.95 eV below HSE06's conduction-band bottom.", "At a charge of +2, it has 7 F at 2.34 to 2.84 Å. At a charge of +1, with one unpaired electron and 91% of the atoms' spin on one Zr, it has 8 F at 2.29 to 2.63 Å. At a charge of 0, with two unpaired electrons and 75% of the atoms' spin on two Zr, it has 8 F at 2.32 to 2.60 Å.", "Where a closed shell's last filled and first empty orbitals lay close in energy and were at least partly localised, our DFT code relaxed it in r²SCAN both without spin and as a triplet. For the charge of 0, where they lay 0.78 eV apart, the triplet was then relaxed in VASP too, and there it lies 0.04 eV lower than the closed shell, and so takes its place. So the spin at 0 is unsure in r²SCAN. Our DFT code then ran DD-RSH-CAM on both spins, each held at its own structure in r²SCAN. The higher spin's energy is VASP's for the closed shell plus our DFT code's difference, and its atoms' spins are our DFT code's, by Hirshfeld's partition. In DD-RSH-CAM the triplet at 0 is 1.18 eV lower than the closed shell, and takes its place. No state with opposed spins and no net moment was sought.", "No run was made at a negative charge, since the search stops where PBEsol shows no level of the defect's own for more electrons, so such a state isn't ruled out.", "Each charge's spin was chosen at a k-point that splits degenerate levels, and in PBEsol unless another came close there or a triplet was run as above, so a higher one may be the true one. Only its likeliest places were calculated, so a lower one may have been missed. Only the nearest neighbours are listed, so longer bonds may be left out."]}, "run_times": {"this_property": ["Our DFT code, r²SCAN DFPT permittivity and Born charges with their ground state (16 atoms, 54 k-points, further k-points of its own for the field's response): 13 s on 16 vCPUs (AMD EPYC).", "Our DFT code, RPA@r²SCAN dielectric matrix at one q-point with its ground state (16 atoms, 2 k-points, 919 empty bands, 150 eV screening cutoff): 16 s on 16 vCPUs (AMD EPYC).", "Our DFT code, DD-RSH-CAM single point (16 atoms, 36 k-points): 27 s on 16 vCPUs (AMD EPYC).", "Our DFT code, DD-RSH-CAM's screened stand-in single point with band energies (16 atoms, 36 k-points, bands at 1 k-point): 27 s on 16 vCPUs (AMD EPYC).", "Our DFT code, r²SCAN single point (16 atoms, 54 k-points): 13 s on 4 vCPUs (Intel Xeon).", "Our DFT code, HSE06 single point with band energies (16 atoms, 36 k-points, bands at 1 k-point): 53 s on 16 vCPUs (Intel Xeon).", "Our DFT code, r²SCAN single point with band energies (16 atoms, 90 k-points, bands at 4 k-points): 15 s on 4 vCPUs (Intel Xeon).", "Our DFT code, r²SCAN DFPT Γ-point phonons, permittivity and Born charges with their ground state (16 atoms, 54 k-points, further k-points of its own for the field's response): 24 s on 16 vCPUs (AMD EPYC).", "pydefect, finite-size charge corrections, 9 runs: 2 to 3 s each on 4 vCPUs, summing to 26 s.", "Our DFT code, r²SCAN relaxation of a supercell's atoms, to compare its spins, 2 runs (97 atoms, 1 k-point): 2.1 min (2 steps) and 6.8 min (spin-polarised, 5 steps) on 4 vCPUs (Intel Xeon).", "Our DFT code, DD-RSH-CAM single point of a supercell, to compare its spins, 2 runs (97 atoms, 1 k-point): 14 min and 15 min (spin-polarised) on 4 vCPUs (Intel Xeon).", "Its runs, timed or not, include those on the perfect crystal, and the semilocal search for the defect's structures."]}}